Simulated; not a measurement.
{"layers_of": "CH3C", "formula": "C2H3", "series": "Only the coverage changes.", "face": "CsCl-type RuSi(110)", "about": "Part of a network of reactions for the thermal atomic layer deposition of RuSi on itself. The slab was cut from the crystal at rev-vdW-DF2's lattice (a = 2.931 Å), and is 6.3 Å thick, with its lowest 50% of atoms held and Ru and Si outermost. In rev-vdW-DF2 it had the lowest surface energy of 8 endings of 5 low-index faces that aren't polar, each in its smallest cell, at chemical potentials midway between those of the film's equilibria with its two neighbouring solids. In rev-vdW-DF2's tests of this slab with Cl, CO and an adatom, a finer k-mesh than the energies' moved an energy of adsorption by up to 0.03 eV (1.5%), a wider cell (where the site was the same) by 0.02 eV (1.1%), and more held layers by 0.04 eV (2.2%), where the percentages are of those energies' mean size. The film is taken to be this form of the crystal, though it may grow in another, or be amorphous.", "method": "Plane-wave PAW DFT in our DFT code. rev-vdW-DF2 made the structures and vibrations, from starts that learned potentials proposed, and r²SCAN+rVV10, optB88-vdW and RPBE are single points on those structures. optB88-vdW is close kin to rev-vdW-DF2, so their agreement shows little. RPBE has no dispersion, so it binds large fragments too weakly, to the slab and to each other. A star marks what is adsorbed. Energies are electronic, with no zero-point energy unless they say so. PET-MAD ran with D3 dispersion. The slab is Ru32Si32, with its lowest 32 atoms held, in a cell of 0.97 nm² by 25 Å, with a dipole correction. Its k-mesh is 2×2 shifted for structures and 3×3 for energies, which are extrapolated from a Gaussian smearing of 0.2 eV. Each energy had a search for lower electronic states. rev-vdW-DF2's also tested for a magnet, and the other methods have spin only where it found one. Each layer is the lowest that was found with every copy whole and touching the slab, and with no atom of the slab over about 1.8 Å from its site. It has to repeat with the cell, so an order that doesn't fit is missed. Copies may not come within bonding distance, of about 1.25 single bonds, except by metal, Si or B atoms, or as bare P. Nothing here tests a layer against breaking up, or against a compound of the film.", "known_errors": ["Against 9 binding energies of H, O and small molecules on Ru, Rh and Ir, derived from measurements, the mean absolute error was 0.33 eV (29% of the mean size) in rev-vdW-DF2, 0.49 (43%) in r²SCAN+rVV10, 0.33 (29%) in optB88-vdW and 0.29 (25%) in RPBE. In rev-vdW-DF2, all of them were too strong. RPBE's error is mostly that of NH₃ and two alkanes, which it binds too weakly or not at all. In rev-vdW-DF2, 7 differences between them of over 0.2 eV (0.61 on average) were 25% off, and 100% had the right sign. So rev-vdW-DF2 missed our pass mark (0.2 eV and 25%, with differences under 50% off and 85% right in sign). Trends between faces are barely tested. No measured case had a halogen, a precursor or a large ligand, or was on Mo or a compound.", "Against the 7 densest layers seen in vacuum on Ru and Rh, the mean absolute error was 0.10 of a layer (17% of the mean size) in rev-vdW-DF2, 0.14 (23%) in r²SCAN+rVV10, 0.10 (17%) in optB88-vdW and 0.08 (14%) in RPBE. Ours end where one more molecule binds by under 30 kT, partly at assumed temperatures, and Cl's and Br's were 56% and 31% too dense in rev-vdW-DF2, though slow sticking may limit the measured ones. Against 2 measured falls of binding with coverage on Ru, the mean absolute error was 0.18 eV (41% of the mean size) in rev-vdW-DF2, 0.15 (34%) in r²SCAN+rVV10, 0.18 (40%) in optB88-vdW and 0.07 (16%) in RPBE. So rev-vdW-DF2 met our pass mark (20% in the layers, and 0.2 eV and 50% in the falls). No measured case was of a large ligand, or on Mo or a compound.", "For 42 random fragments and faces, a search twice as long from another seed differed by 0.010 eV a copy on average over 216 counts (4% of their mean change with coverage), and 0.24 at worst, where no atom of the slab had moved by over 0.8 Å. Where one had, it was 0.037 eV a copy on average over 69 counts (11% of their mean change with coverage), and 0.23 at worst.", "In 54 random cases with no spin in the narrower cells, VASP's r²SCAN+rVV10 gave the changes in a copy's mean energy with coverage within 0.011 eV of this program's on average (2.4% of their mean size), and 0.05 eV at worst."], "search": "At each count the learned potential PET-MAD began 80 to 112 relaxations, of ordered and random arrangements and of changes to the lowest. Another learned potential also ranked the lowest, with short anneals. DFT relaxed up to 4 of each count, and a lower one may exist.", "reaction": "2 CH4(g) → CH3C* + 2.5 H2(g)", "how_to_read": "A further copy's energy is the mean for those added since the row before. Structures have z from the clean slab's highest atom, and leave out H. Distances between copies leave out H. Only the last listed copy vibrates, with everything else still, and it needn't be a typical one.", "clean_face_in_rev-vdW-DF2": {"sides_Å": [[10.15, 0.0], [-3.38, 9.57]], "repeats_of_its_smallest_cell": 8, "work_function_eV": 5.14, "highest_atoms_Å": "Si 6.77 5.98 -2.09; Si 1.69 5.98 -2.09; Si 5.08 3.59 -2.09; Si 8.46 1.20 -2.09; Si 0.00 3.59 -2.09; Si 3.38 1.20 -2.09; Si 3.38 8.38 -2.09; Si -1.69 8.37 -2.09; Ru 4.23 5.98 -2.18; Ru -0.85 5.98 -2.18; Ru 2.54 3.59 -2.18; Ru 5.92 1.20 -2.18; Ru 7.61 3.59 -2.18; Ru 0.85 1.20 -2.18; Ru 0.85 8.37 -2.18; Ru 5.92 8.37 -2.18; Si 5.08 7.18 0.00; Si 0.00 7.18 0.00; Si 3.39 4.79 0.00; Si 6.77 2.39 0.00; Si -1.69 4.79 0.00; Si 1.69 2.39 0.00; Si 5.08 0.00 0.00; Si 0.00 0.00 0.00; Ru 5.92 4.79 -0.15; Ru 0.85 4.79 -0.15; Ru 4.23 2.39 -0.15; Ru 7.62 0.00 -0.15; Ru -0.85 2.39 -0.15; Ru 2.54 0.00 -0.15; Ru 2.54 7.18 -0.15; Ru -2.54 7.18 -0.15"}, "layers": [{"copies": 1, "per_nm²": 1.0, "each_further_copy_eV": {"rev-vdW-DF2": 1.9, "r²SCAN+rVV10": 2.13, "optB88-vdW": 1.91, "RPBE": 2.69, "range": "0.79 eV, 37% of their mean size (0.23 eV without RPBE)", "signs": "agree"}, "in_rev-vdW-DF2": {"copies_by_their_bonds": {"C to 2 Ru and 1 Si": 1}, "bonds_to_the_slab_Å": {"C–Ru": "2.09", "C–Si": "1.84"}, "mean_bader_charge_e": -0.95, "work_function_eV": 4.85, "largest_move_of_a_slab_atom_Å": 0.29, "the_last_copy's_wavenumbers_cm-1": "137 152 158 371 382 546 941 992 1083 1333 1399 1407 2897 2953 2971", "structure_Å": "C -2.37 8.86 1.06; C -2.26 8.77 2.55"}}, {"copies": 2, "per_nm²": 2.1, "each_further_copy_eV": {"rev-vdW-DF2": 1.85, "r²SCAN+rVV10": 2.11, "optB88-vdW": 1.79, "RPBE": 2.68, "range": "0.89 eV, 42% of their mean size (0.32 eV without RPBE)", "signs": "agree"}, "mean_of_all_copies_eV": {"rev-vdW-DF2": 1.88, "r²SCAN+rVV10": 2.12, "optB88-vdW": 1.85, "RPBE": 2.69}, "in_rev-vdW-DF2": {"copies_by_their_bonds": {"C to 2 Ru and 1 Si": 2}, "bonds_to_the_slab_Å": {"C–Ru": "2.09", "C–Si": "1.85"}, "to_the_nearest_other_copy_Å": "5.80", "mean_bader_charge_e": -0.96, "work_function_eV": 4.59, "largest_move_of_a_slab_atom_Å": 0.4, "the_last_copy's_wavenumbers_cm-1": "138 160 169 373 401 566 949 997 1083 1332 1401 1408 2891 2948 2968", "structure_Å": "C 4.13 7.85 1.03; C 4.06 7.90 2.52; C 2.64 1.72 1.03; C 2.71 1.67 2.52"}}, {"copies": 3, "per_nm²": 3.1, "each_further_copy_eV": {"rev-vdW-DF2": 1.97, "r²SCAN+rVV10": 2.17, "optB88-vdW": 2.02, "RPBE": 2.83, "range": "0.86 eV, 38% of their mean size (0.20 eV without RPBE)", "signs": "agree"}, "mean_of_all_copies_eV": {"rev-vdW-DF2": 1.91, "r²SCAN+rVV10": 2.14, "optB88-vdW": 1.91, "RPBE": 2.74}, "in_rev-vdW-DF2": {"copies_by_their_bonds": {"C to 2 Ru and 1 Si": 3}, "bonds_to_the_slab_Å": {"C–Ru": "2.09 to 2.12", "C–Si": "1.83 to 1.84"}, "to_the_nearest_other_copy_Å": "2.94 to 3.73", "mean_bader_charge_e": -0.99, "work_function_eV": 4.4, "largest_move_of_a_slab_atom_Å": 0.35, "the_last_copy's_wavenumbers_cm-1": "120 156 214 366 417 563 951 998 1086 1334 1405 1409 2903 2958 2972", "structure_Å": "C 2.68 1.70 1.09; C 2.87 1.80 2.58; C 2.42 5.42 1.05; C 2.34 5.59 2.54; C -2.43 8.89 1.07; C -2.52 8.66 2.55"}}, {"copies": 6, "per_nm²": 6.2, "each_further_copy_eV": {"rev-vdW-DF2": 2.04, "r²SCAN+rVV10": 2.21, "optB88-vdW": 2.01, "RPBE": 2.89, "range": "0.88 eV, 38% of their mean size (0.20 eV without RPBE)", "signs": "agree"}, "mean_of_all_copies_eV": {"rev-vdW-DF2": 1.98, "r²SCAN+rVV10": 2.18, "optB88-vdW": 1.96, "RPBE": 2.81}, "in_rev-vdW-DF2": {"copies_by_their_bonds": {"C to 2 Ru and 1 Si": 4, "C to 2 Ru and 2 Si": 2}, "bonds_to_the_slab_Å": {"C–Ru": "2.11 to 2.43", "C–Si": "1.84 to 1.90"}, "to_the_nearest_other_copy_Å": "2.93 to 3.29", "mean_bader_charge_e": -1.15, "work_function_eV": 4.08, "largest_move_of_a_slab_atom_Å": 0.48, "the_last_copy_is_bonded": "C to 2 Ru and 2 Si", "the_last_copy's_wavenumbers_cm-1": "153 174 191 353 379 593 986 1021 1071 1342 1424 1428 2916 2978 2981", "structure_Å": "C 4.12 0.67 1.09; C 4.04 0.57 2.59; C -0.74 4.11 1.09; C -0.81 4.00 2.59; C 0.96 6.51 1.09; C 1.04 6.61 2.59; C 4.19 5.93 1.31; C 4.38 6.19 2.79; C 5.81 3.07 1.09; C 5.89 3.18 2.59; C 0.89 1.25 1.31; C 0.70 0.99 2.79"}}, {"copies": 7, "per_nm²": 7.2, "each_further_copy_eV": {"rev-vdW-DF2": 2.18, "r²SCAN+rVV10": 2.19, "optB88-vdW": 2.25, "RPBE": 3.22, "range": "1.04 eV, 42% of their mean size (0.07 eV without RPBE)", "signs": "agree"}, "mean_of_all_copies_eV": {"rev-vdW-DF2": 2.01, "r²SCAN+rVV10": 2.18, "optB88-vdW": 2.0, "RPBE": 2.87}, "in_rev-vdW-DF2": {"copies_by_their_bonds": {"C to 2 Ru and 1 Si": 4, "C to 2 Ru and 2 Si": 3}, "bonds_to_the_slab_Å": {"C–Ru": "2.09 to 2.45", "C–Si": "1.84 to 1.86"}, "to_the_nearest_other_copy_Å": "2.89 to 3.16", "mean_bader_charge_e": -1.22, "work_function_eV": 3.98, "largest_move_of_a_slab_atom_Å": 0.33, "the_last_copy_is_bonded": "C to 2 Ru and 2 Si", "the_last_copy's_wavenumbers_cm-1": "194 232 331 355 391 632 978 1029 1084 1341 1429 1434 2914 2983 3004", "structure_Å": "C 5.96 8.36 1.03; C 6.07 8.28 2.56; C 4.16 0.67 1.08; C 4.14 0.55 2.58; C -0.76 4.15 1.08; C -0.91 4.12 2.58; C 0.91 6.51 1.08; C 0.90 6.66 2.57; C 4.09 5.81 1.28; C 3.99 5.73 2.79; C 5.83 3.04 1.08; C 5.94 3.09 2.58; C 0.96 1.39 1.28; C 1.00 1.50 2.79"}}, {"copies": 8, "per_nm²": 8.2, "each_further_copy_eV": {"rev-vdW-DF2": 3.02, "r²SCAN+rVV10": 3.28, "optB88-vdW": 3.06, "RPBE": 4.18, "range": "1.16 eV, 34% of their mean size (0.26 eV without RPBE)", "signs": "agree"}, "mean_of_all_copies_eV": {"rev-vdW-DF2": 2.13, "r²SCAN+rVV10": 2.32, "optB88-vdW": 2.13, "RPBE": 3.04}, "in_rev-vdW-DF2": {"copies_by_their_bonds": {"C to 2 Ru and 1 Si": 5, "C to 2 Ru and 2 Si": 3}, "bonds_to_the_slab_Å": {"C–Ru": "2.06 to 2.49", "C–Si": "1.83 to 1.91"}, "to_the_nearest_other_copy_Å": "2.84 to 3.18", "mean_bader_charge_e": -1.16, "work_function_eV": 3.83, "largest_move_of_a_slab_atom_Å": 0.47, "the_last_copy_is_bonded": "C to 2 Ru and 2 Si", "the_last_copy's_wavenumbers_cm-1": "214 252 272 369 405 612 977 1026 1101 1342 1431 1436 2906 2989 3025", "structure_Å": "C 6.05 8.25 1.10; C 6.43 7.98 2.56; C 7.87 1.49 1.20; C 7.88 1.17 2.65; C 4.13 0.60 1.07; C 4.07 0.47 2.57; C -0.77 4.17 1.09; C -0.98 4.33 2.57; C 0.93 6.50 1.07; C 0.96 6.68 2.57; C 4.08 5.85 1.25; C 4.03 6.02 2.76; C 5.60 3.18 1.21; C 5.56 3.28 2.70; C 0.95 1.37 1.31; C 1.10 1.61 2.80"}}, {"copies": 9, "per_nm²": 9.3, "each_further_copy_eV": {"rev-vdW-DF2": 3.41, "r²SCAN+rVV10": 3.5, "optB88-vdW": 3.37, "RPBE": 4.66, "range": "1.29 eV, 35% of their mean size (0.13 eV without RPBE)", "signs": "agree"}, "mean_of_all_copies_eV": {"rev-vdW-DF2": 2.27, "r²SCAN+rVV10": 2.45, "optB88-vdW": 2.27, "RPBE": 3.22}, "in_rev-vdW-DF2": {"copies_by_their_bonds": {"C to 2 Ru and 1 Si": 5, "C to 2 Ru and 2 Si": 3, "C to 1 Ru and 2 Si": 1}, "bonds_to_the_slab_Å": {"C–Ru": "2.05 to 2.52", "C–Si": "1.81 to 1.87"}, "to_the_nearest_other_copy_Å": "2.77 to 3.06", "mean_bader_charge_e": -1.21, "work_function_eV": 3.81, "largest_move_of_a_slab_atom_Å": 0.4, "the_last_copy_is_bonded": "C to 2 Ru and 2 Si", "the_last_copy's_wavenumbers_cm-1": "245 276 321 381 406 677 954 1015 1112 1343 1430 1446 2964 3034 3070", "structure_Å": "C 6.15 8.24 1.05; C 6.65 7.84 2.43; C 7.87 1.50 1.18; C 7.71 1.13 2.62; C 4.14 0.63 1.09; C 4.09 0.47 2.59; C -0.76 4.15 1.11; C -0.90 4.28 2.59; C 0.94 6.56 1.05; C 0.85 6.77 2.54; C 4.15 6.15 1.25; C 4.02 6.54 2.70; C 5.72 3.25 1.18; C 5.82 3.49 2.64; C 0.83 1.22 1.37; C 0.71 1.19 2.87; C 2.58 3.61 1.53; C 2.64 3.63 3.03"}}, {"copies": 10, "per_nm²": 10.3, "each_further_copy_eV": {"rev-vdW-DF2": 3.84, "r²SCAN+rVV10": 4.29, "optB88-vdW": 4.14, "RPBE": 4.97, "range": "1.13 eV, 26% of their mean size (0.45 eV without RPBE)", "signs": "agree"}, "mean_of_all_copies_eV": {"rev-vdW-DF2": 2.43, "r²SCAN+rVV10": 2.63, "optB88-vdW": 2.46, "RPBE": 3.39}, "in_rev-vdW-DF2": {"copies_by_their_bonds": {"C to 2 Ru and 1 Si": 8, "C to 2 Ru and 2 Si": 2}, "bonds_to_the_slab_Å": {"C–Ru": "2.08 to 2.35", "C–Si": "1.80 to 1.89"}, "to_the_nearest_other_copy_Å": "2.74 to 3.04", "mean_bader_charge_e": -1.02, "work_function_eV": 3.43, "largest_move_of_a_slab_atom_Å": 0.21, "the_last_copy_is_bonded": "C to 2 Ru and 1 Si", "the_last_copy's_wavenumbers_cm-1": "256 306 378 402 451 465 944 969 1125 1336 1409 1434 3003 3066 3090", "structure_Å": "C 0.73 3.07 1.08; C 0.99 2.89 2.53; C 6.04 6.50 1.08; C 5.77 6.68 2.53; C 2.81 8.78 1.34; C 2.89 8.73 2.81; C 3.96 0.79 1.34; C 3.89 0.85 2.81; C 4.48 3.92 1.22; C 4.54 3.79 2.70; C 8.97 0.74 1.22; C 8.83 0.76 2.70; C -0.79 6.06 1.27; C -0.81 6.04 2.78; C -2.20 8.83 1.22; C -2.05 8.81 2.70; C 7.56 3.51 1.27; C 7.56 3.52 2.78; C 2.29 5.66 1.22; C 2.22 5.79 2.70"}}, {"copies": 11, "per_nm²": 11.3, "each_further_copy_eV": {"rev-vdW-DF2": 5.65, "r²SCAN+rVV10": 5.55, "optB88-vdW": 5.72, "RPBE": 7.27, "range": "1.72 eV, 28% of their mean size (0.17 eV without RPBE)", "signs": "agree"}, "mean_of_all_copies_eV": {"rev-vdW-DF2": 2.72, "r²SCAN+rVV10": 2.9, "optB88-vdW": 2.75, "RPBE": 3.75}, "in_rev-vdW-DF2": {"copies_by_their_bonds": {"C to 2 Ru and 1 Si": 7, "C to 2 Ru and 2 Si": 4}, "bonds_to_the_slab_Å": {"C–Ru": "2.06 to 2.42", "C–Si": "1.81 to 1.87"}, "to_the_nearest_other_copy_Å": "2.75 to 2.96", "mean_bader_charge_e": -1.12, "work_function_eV": 3.28, "largest_move_of_a_slab_atom_Å": 0.34, "the_last_copy_is_bonded": "C to 2 Ru and 2 Si", "the_last_copy's_wavenumbers_cm-1": "304 369 408 422 522 651 960 986 1098 1344 1457 1477 3081 3112 3147", "structure_Å": "C 0.77 1.23 1.33; C 0.62 1.34 2.82; C 1.16 6.35 1.17; C 1.30 6.16 2.63; C 3.98 0.78 1.22; C 3.95 0.74 2.69; C 4.33 5.94 1.12; C 4.48 5.94 2.62; C 5.67 3.23 1.21; C 5.66 3.37 2.68; C -0.81 4.15 1.01; C -1.17 4.41 2.44; C -1.11 7.94 1.20; C -1.10 7.95 2.69; C 2.89 8.71 1.17; C 2.99 8.71 2.65; C 7.89 1.57 1.16; C 7.97 1.46 2.63; C 6.03 8.27 1.11; C 6.28 8.03 2.57; C 2.50 3.60 1.32; C 2.38 3.52 2.82"}}, {"copies": 12, "per_nm²": 12.3, "each_further_copy_eV": {"rev-vdW-DF2": 6.19, "r²SCAN+rVV10": 6.41, "optB88-vdW": 6.3, "RPBE": 7.76, "range": "1.57 eV, 24% of their mean size (0.22 eV without RPBE)", "signs": "agree"}, "mean_of_all_copies_eV": {"rev-vdW-DF2": 3.01, "r²SCAN+rVV10": 3.19, "optB88-vdW": 3.05, "RPBE": 4.08}, "in_rev-vdW-DF2": {"copies_by_their_bonds": {"C to 2 Ru and 1 Si": 8, "C to 2 Ru and 2 Si": 4}, "bonds_to_the_slab_Å": {"C–Ru": "2.06 to 2.37", "C–Si": "1.84"}, "to_the_nearest_other_copy_Å": "2.66 to 2.81", "mean_bader_charge_e": -1.11, "work_function_eV": 3.14, "largest_move_of_a_slab_atom_Å": 0.18, "the_last_copy_is_bonded": "C to 2 Ru and 2 Si", "the_last_copy's_wavenumbers_cm-1": "348 378 411 496 525 652 957 977 1095 1362 1446 1499 3054 3181 3217", "structure_Å": "C 0.89 1.19 1.27; C 1.08 1.14 2.76; C 1.15 6.36 1.16; C 1.22 6.25 2.64; C 4.27 5.98 1.27; C 4.46 5.92 2.76; C -0.56 3.98 1.10; C -0.79 3.81 2.54; C 3.95 0.81 1.10; C 4.18 0.99 2.54; C 5.62 3.22 1.16; C 5.56 3.33 2.64; C 7.33 5.60 1.10; C 7.57 5.78 2.54; C -1.14 8.01 1.16; C -1.21 8.12 2.64; C 5.89 8.39 1.27; C 5.70 8.45 2.76; C 2.82 8.76 1.10; C 2.59 8.60 2.54; C 7.92 1.57 1.16; C 7.99 1.47 2.64; C 2.50 3.60 1.27; C 2.31 3.66 2.76"}}], "denser_layers": "The search stopped once further copies bound over 3.5 eV more weakly than a lone one on PET-MAD. Beyond 10 in the cell further copies bind over 3.5 eV more weakly than a lone one in rev-vdW-DF2, so those rows are forced packings. A real layer may saturate well before that.", "whether_the_methods_agree_on_further_copies": {"margin_eV": 0.05, "on_each_member's_sign": {"agree": 10, "disagree": 0}, "on_each_pair's_order": {"agree": 40, "disagree": 0, "too_close_to_tell": 5}}, "run_times": ["a search for a fragment's layers with the learned potential PET-MAD (124 atoms): 2,308 s on 16 vCPUs (AMD EPYC).", "anneals by molecular dynamics, and relaxations with a learned potential, and not DFT, 10 runs (69 to 124 atoms): 100 to 130 s each on one shared H100.", "relaxations with a learned potential, and not DFT, 10 runs (69 to 124 atoms): 1 to 2 s each on one shared H100.", "rev-vdW-DF2 relaxation of a slab in our DFT code, 35 runs (64 to 124 atoms): 22 to 226 s each on 16 vCPUs (AMD EPYC, Intel Xeon).", "rev-vdW-DF2 single point on a slab in our DFT code, with a search for lower electronic states, 12 runs (64 to 124 atoms): 13 to 375 s each on 16 vCPUs (AMD EPYC).", "r²SCAN+rVV10 single point on a slab in our DFT code, with a search for lower electronic states, 11 runs (64 to 124 atoms): 79 to 337 s each on 16 vCPUs (AMD EPYC, Intel Xeon).", "optB88-vdW single point on a slab in our DFT code, with a search for lower electronic states, 11 runs (64 to 124 atoms): 22 to 72 s each on 16 vCPUs (AMD EPYC).", "RPBE single point on a slab in our DFT code, with a search for lower electronic states, 11 runs (64 to 124 atoms): 19 to 49 s each on 16 vCPUs (AMD EPYC).", "rev-vdW-DF2 force constants of an adsorbate by finite differences in our DFT code, 10 runs (69 to 124 atoms): 382 to 569 s each on 16 vCPUs (AMD EPYC)."]}